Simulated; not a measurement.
{"formula": "Pa8ZrS17", "space_group": "C2/m", "property": "relaxed structure and formation energy", "method": {"name": "r²SCAN", "program": "dft", "known_error": "On compounds of Pa to Cm in our tests, with or without rVV10, it missed over 50 measured formation enthalpies by 0.07 to 0.08 eV per atom and 147 volumes by 2.2% on average. Its competing phases and elements may have used any of our builds. Put on one zero, their energies agreed within 0.13 meV per atom in nine of ten, but about one magnetic run in fifty ended in another state."}, "notes": ["The values with spin–orbit coupling rest on a further run, with no atom moved and the spins started along c. All the others leave it out. With Pa to Cm we haven't tested the coupling's effect on the formation energy against measurement, and it can differ much between functionals and between programs.", "The hull is built from a list of measured and predicted phases of these elements, in the same method. Most of those were relaxed by a learned potential and then loosely by DFT, which in a few left the potential's cell as it was.", "In our tests the cohesive energies of 22 transition metals missed by 0.4 eV per atom on average, and a compound carries its elements' errors in proportion.", "In our tests the cohesive energies of Th to Cm missed by up to 1 eV per atom.", "The states at the Fermi level are averaged over about 0.1 eV.", "A label such as Pa1 counts that element's sites, in the structure's order.", "The formation energy is relative to tetragonal Pa, ω-Zr (lower in r²SCAN than its usual form) and orthorhombic S₈.", "Our list of phases has no other structure of this formula, so none was compared.", "Few compounds of Pa have been made, so a missing competing phase is likelier than usual.", "A partly filled 5f shell has several states in r²SCAN, and a calculation can end in one that is up to 0.1 eV per atom above the lowest, with another gap and another ranking of the magnetic orders.", "The moments on protactinium are the spins alone, without the orbital moment, which opposes the spin and is usually as large or larger. The real moments on protactinium, and their order, may be quite different, or they may vanish.", "Protactinium has no stable isotope, so this crystal is radioactive.", "r²SCAN puts the filled 5f levels of protactinium too high and the empty ones too low, which can close a gap, and then makes its magnetic order unreliable.", "r²SCAN can give a metal moments that are too large, or that the real one lacks, and can choose the wrong order."], "structure": {"cell": {"a": 13.438, "b": 8.558, "c": 10.564, "beta": 101.4}, "sites": [["Pa", "4i", 0.2046, 0, 0.4619], ["Pa", "4i", 0.3198, 0, 0.9837], ["Pa", "8j", 0.0595, 0.2437, 0.6988], ["Zr", "2a", 0, 0, 0], ["S", "2c", 0, 0, 0.5], ["S", "4i", 0.0628, 0, 0.236], ["S", "4i", 0.2118, 0, 0.724], ["S", "4i", 0.3036, 0, 0.2481], ["S", "4i", 0.4806, 0, 0.8334], ["S", "8j", 0.1273, 0.3042, 0.4654], ["S", "8j", 0.1356, 0.1934, 0.967]], "relaxed_in": "r²SCAN", "before_relaxation": {"source": "a guess, made by putting other elements into another crystal's structure, and relaxing or resizing it with learned potentials", "space_group": "C2/m", "cell": {"a": 13.454, "b": 8.559, "c": 10.592, "beta": 101.14}, "sites": [["Pa", "4i", 0.2057, 0, 0.4597], ["Pa", "4i", 0.3171, 0, 0.9791], ["Pa", "8j", 0.0571, 0.2467, 0.6998], ["Zr", "2a", 0, 0, 0], ["S", "2c", 0, 0, 0.5], ["S", "4i", 0.0626, 0, 0.2348], ["S", "4i", 0.2072, 0, 0.722], ["S", "4i", 0.3041, 0, 0.2463], ["S", "4i", 0.4781, 0, 0.8325], ["S", "8j", 0.1281, 0.3038, 0.4678], ["S", "8j", 0.1342, 0.1954, 0.9672]]}}, "values": {"formation_energy_eV_per_atom": -1.916, "energy_above_hull_meV_per_atom": 0, "cohesive_energy_eV_per_atom": 6.03, "band_gap_eV": 0.0, "states_at_fermi_level_per_eV_per_atom": 0.66, "unenhanced_sommerfeld_coefficient_mJ_per_K2_per_mol_of_atoms": 1.55, "density_g_per_cm3": 6.93, "volume_Å3_per_atom": 22.9, "magnetic_order": "ferromagnetic", "kind_of_order_is_decided_in_this_method": true, "net_moment_μB_per_formula_unit": 10.0, "formation_energy_with_spin_orbit_eV_per_atom": -1.917, "band_gap_with_spin_orbit_eV": 0.0, "states_at_fermi_level_with_spin_orbit_per_eV_per_atom": 0.78, "dimensions_of_bonding": 3, "is_polar": false, "nearest_neighbours_Å": {"Zr–S": 2.47, "Pa–S": 2.72}, "neighbours": {"Pa1": "8 S at 2.74 to 2.86 Å [PaS₈ triangular dodecahedron]", "Pa2 and Pa3": "8 S at 2.72 to 2.98 Å", "Zr": "6 S (2 at 2.47 and 4 at 2.54 Å) [ZrS₆ octahedron, angles 81 to 99°]", "S1": "6 Pa (2 at 2.86 and 4 at 2.96 Å)", "S2 and S7": "1 Zr at 2.47 to 2.54 Å and 3 Pa at 2.72 to 2.95 Å", "S3 and S4": "4 Pa at 2.75 to 2.90 Å", "S5": "4 Pa (3 at 2.92 and 1 at 2.98 Å)", "S6": "4 Pa (2 at 2.80, 1 at 2.81 and 1 at 2.84 Å)"}, "lowest_mixture_of_other_formulas": [{"formula": "PaS2", "space_group": "P-62m", "share_of_atoms": 0.692, "formation_energy_eV_per_atom": -1.915, "structure_is_by_analogy": true}, {"formula": "Pa7S12", "space_group": "P-6", "share_of_atoms": 0.183, "formation_energy_eV_per_atom": -1.924, "structure_is_by_analogy": true}, {"formula": "PaZr4S8", "space_group": "R-3m", "share_of_atoms": 0.125, "formation_energy_eV_per_atom": -1.894, "structure_is_from": "Alexandria"}], "energy_above_that_mixture_meV_per_atom": -1}, "notes_on_the_results": {"notes": ["DFT reaches this structure both by itself and after a learned potential has taken the relaxation's first steps. No distortion of lower symmetry was looked for, except any that an order of spins or orbitals brings, so the crystal may be unstable against one.", "Through its 8 S, Pa1 shares faces with 4 Pa, edges with 4 Pa, and corners with 5 Pa and 1 Zr. Through its 8 S, Pa2 shares faces with 2 Pa, edges with 5 Pa and 1 Zr, and corners with 4 Pa and 2 Zr. Through its 8 S, Pa3 shares faces with 5 Pa, edges with 3 Pa and 1 Zr, and corners with 3 Pa. Through its 6 S, Zr shares edges with 6 Pa, and corners with 6 Pa.", "The relaxed crystal is itself among the listed phases, one built by analogy with a form of U₈TiS₁₇."]}, "run_times": {"relaxation_and_ground_state": ["The learned potential PET-MAD, first guess at the structure, which DFT may not use (26 atoms): 16 s on 4 vCPUs (AMD EPYC).", "r²SCAN single point, 45 runs: from 14 s (26 atoms, 84 k-points, light settings) to 4.9 min (26 atoms, 84 k-points, spin-polarised, light settings) on 16 vCPUs, summing to 79 min.", "r²SCAN relaxation, 6 runs (spin-polarised): from 51 s (26 atoms, 30 k-points, 5 steps) to 5.4 min (52 atoms, 36 k-points, 5 steps) on 16 vCPUs (Intel Xeon), summing to 18 min.", "r²SCAN single point, 2 runs (52 atoms, 48 k-points, spin-polarised, light settings): 4.6 to 5.5 min each on 16 vCPUs (Intel Xeon).", "r²SCAN single point with band energies, 3 runs (26 atoms, 192 k-points, spin-polarised): from 2.3 min (bands at 149 k-points) to 2.7 min (bands at 27 k-points) on 16 vCPUs, summing to 7.4 min.", "r²SCAN single point with density of states (26 atoms, 36 k-points, 288-point k-mesh for the density of states, spin-polarised): 92 s on 16 vCPUs (Intel Xeon).", "r²SCAN+SOC single point with density of states (26 atoms, 36 k-points, 288-point k-mesh for the density of states): 2.7 min on 16 vCPUs (Intel Xeon).", "Together these used 32 vCPU-hours."]}}